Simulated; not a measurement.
{"formula": "Pd4Al3Si", "space_group": "R3", "property": "Bader charges", "method": {"name": "r²SCAN, with Bader's analysis of the density", "program": "our DFT code", "known_error": "In our tests on over 100 crystals, our DFT code's and VASP's mean charges of an element differed by 0.01 e in the median, and by about 0.3 e at most, in perchlorates, where our DFT code's match a calculation with all the electrons."}, "notes": ["Sites are numbered by element in the order of the structure's list, and are given only where an element's atoms differ by 0.05 e or more.", "A Bader charge is not an oxidation state: in a salt it's usually smaller, and in an alloy it also counts how the atoms share the space.", "Our own script averages the atoms' charges, and gives any maximum of the density on a bond between two like atoms of a non-metal or metalloid to those atoms.", "Electrons between the atoms, as in an electride, count as an atom's unless the density has a maximum there."], "values": {"mean_charges_e": {"Pd": -1.49, "Al": 1.86, "Si": 0.39}, "charges_of_unlike_sites_e": {"Pd1": -1.7, "Pd2": -1.42}, "mean_basin_volumes_Å3": {"Pd": 20.3, "Al": 6.5, "Si": 13.0}}, "structure": {"cell": {"a": 6.891, "c": 8.297}, "sites": [["Pd", "3a", 0, 0, 0], ["Pd", "9b", 0.0349, 0.264, 0.479], ["Al", "9b", 0.1087, 0.7078, 0.9069], ["Si", "3a", 0, 0, 0.7019]], "relaxed_in": "r²SCAN", "starting_structure": "a calculated one from the Materials Project"}, "ground_state": {"method": "r²SCAN", "program": "our DFT code", "energy_above_hull_meV_per_atom": 3, "magnetic_order": "none"}, "run_times": {"this_property": ["Our DFT code, r²SCAN single point with Bader charges (8 atoms, 864 k-points): 40 s on 4 vCPUs (AMD EPYC)."]}}